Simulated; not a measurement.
{"formula": "Cr2AlC", "space_group": "P6_3/mmc", "property": "vacancy", "of": {"defect": "Cr vacancy", "charge": 0}, "method": {"name": "r²SCAN supercell, relaxed in a fixed cell", "program": "dft", "known_error": "In 25 pure metals the vacancy's energy was 0.3 eV from the measured one on average and up to 1.1 eV off; no alloy or metallic compound was checked, and of magnetic compounds only two oxides, whose O vacancies were 0.3 and 0.9 eV too high."}, "notes": ["It is in an antiferromagnetic supercell of 96 atoms that repeats every 9.9 Å.", "In the compound the chemical potential of Cr is at most its element's, and wherever it is lower, the vacancy costs less by as much.", "The remaining notes are on the crystal's structure and ground state.", "r²SCAN can give a metal moments that are too large, or that the real one lacks, and can choose the wrong order."], "caution": "The crystal's structure or ground state is in some doubt; see the notes after the results.", "structure": {"cell": {"a": 2.852, "c": 12.795}, "sites": [["Cr", "4f", "1/3", "2/3", 0.5857], ["Al", "2c", "1/3", "2/3", 0.25], ["C", "2a", 0, 0, 0]], "relaxed_in": "r²SCAN", "starting_structure": "a calculated one from the Materials Project"}, "values": {"formation_energy_with_its_atom_put_in_its_element_eV": 2.29, "the_same_with_no_atom_moved_eV": 2.51, "element_as": "antiferromagnetic bcc Cr (space group Im-3m)", "change_of_net_moment_muB": 2.4}, "ground_state": {"method": "r²SCAN", "program": "dft", "energy_above_hull_meV_per_atom": 0, "magnetic_order": "antiferromagnetic"}, "notes_on_the_results": {"notes": ["Relaxing moves the nearest atoms: 3 C by under 0.01 Å on average.", "A learned potential (PET-OMat) gave DFT its first guess, and found no other low minimum by pushing the atoms around this vacancy.", "The remaining notes are on the crystal's structure and ground state.", "In its magnetic order, a distortion strains the crystal by up to 0.2% and shifts atoms by up to 0.04 Å, which is averaged out in the structure that is given."]}, "run_times": {"this_property": ["The learned potential PET-OMat, relaxations of a supercell with a vacancy (95 atoms, 1 defect position): 37 s on 16 vCPUs (AMD EPYC).", "r²SCAN relaxation in a fixed cell, 2 runs (16 k-points, spin-polarised): 19 min (96 atoms, 5 steps) and 24 min (95 atoms, 4 steps) on 16 vCPUs.", "r²SCAN single point, 2 runs (spin-polarised): 1.9 min (16 atoms, 864 k-points) and 5.6 min (95 atoms, 16 k-points) on 16 vCPUs.", "r²SCAN single point (16 atoms, 96 k-points, spin-polarised): 24 s on 4 vCPUs (AMD EPYC).", "r²SCAN single point (95 atoms, 144 k-points, spin-polarised): 36 min on 32 vCPUs (AMD EPYC).", "Together these used 33 vCPU-hours.", "Its runs, timed or not, include those on the perfect crystal, but not any shared ones behind its element's energy."]}}